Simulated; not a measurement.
{"formula": "MgMnGe2O6", "space_group": "C2/c", "property": "lattice thermal conductivity", "of": {"temperature_K": 600}, "method": {"name": "the phonons' Boltzmann equation with three-phonon, four-phonon and isotope scattering but none by spins, and wave-like tunnelling between branches, on forces from r²SCAN+U", "program": "The DFT code, phono3py 4.13 and FourPhonon 1.3, with our own scripts for the force constants", "known_error": "In our test of r²SCAN near 300 K on 44 crystals that are bonded in three dimensions, it lay typically 13% above single crystals' measured values and 50% above polycrystals', and one in ten was off by a factor of 2. None of those was a metal or a magnet, or held hydrogen."}, "notes": ["The crystal is taken as perfectly ordered, and any mixing of its elements on one kind of site, as in a solid solution, would usually lower the conductivity, and greatly if their masses differ widely.", "The conductivity is a mean over directions, for the perfect lattice as it is at 0 K, whether or not that survives to this temperature.", "The force constants were fitted to the forces in 70 randomly displaced supercells, with Born charges found by perturbation theory with PBEsol+U, on the crystal as relaxed in that, with a U of 3.9 eV on Mn.", "The forces are those of the antiferromagnetic state that was calculated, at 0 K. Heat that the spins carry is left out, and so is their scattering of phonons. That scattering would lower the lattice's part, above all where the spins are disordered. In our test at 300 K, MnF₂, MnO and MnTe, and NiO and Fe₂O₃ with a U, came out at 0.7 to 1.4 times their measured conductivities, but Cr₂O₃ at 3.4 times.", "The strongest bonds set the cubic forces' share, which says little of a loosely held atom.", "The carriers' medians are weighted by the heat that each mode carries, and that of the free path needn't be the product of the other two. These medians follow whichever modes still carry the heat, so more scattering can raise them.", "Branches are counted from the lowest at each wavevector.", "The phonons' mesh has 350 wavevectors, and a listed mode's share of the heat is that of all its equivalent wavevectors together. The modes nearest Γ also stand for the longer waves that the mesh misses, so their shares, and those of the lowest frequencies, depend on the mesh.", "Tunnelling between branches is in the conductivity, and is left out of the shares of the heat and of the medians.", "The heat capacity and the diffusivity too are the vibrations' alone.", "Wavevectors q are in the reciprocal axes of the conventional cell.", "The remaining notes are on the crystal's structure and ground state.", "In our tests on oxides of divalent Mn or Ni, the gap in r²SCAN with a U was mostly too narrow, by up to 1.8 eV.", "r²SCAN+U can choose the wrong magnetic order, or give one to a crystal that really has none."], "caution": "The crystal's structure or ground state is in some doubt; see the notes after the results.", "values": {"conductivity_W_per_m_K": 4.1, "conductivity_by_axis_W_per_m_K": {"a": 3.6, "b": 3.5, "c": 5.0}, "principal_conductivities_W_per_m_K": [3.3, 3.5, 5.6], "isotopically_pure_conductivity_W_per_m_K": 4.1, "conductivity_in_100_nm_grains_W_per_m_K": 3.2, "conductivity_by_axis_within_one_100_nm_grain_W_per_m_K": {"a": 2.9, "b": 2.5, "c": 3.9}, "frequency_below_which_heat_is_carried_in_100_nm_grains_cm-1": {"50%": 82, "90%": 250}, "percent_of_heat_by_the_lowest_three_branches_in_100_nm_grains": 69, "lattice_thermal_diffusivity_mm2_per_s": 1.2, "isochoric_heat_capacity_MJ_per_m3_K": 3.32, "heat_carriers": {"median_free_path_nm": 27, "median_speed_km_per_s": 3.4, "median_lifetime_ps": 6.0, "percent_of_heat_capacity_that_carries_half_the_heat": 0.48}, "frequency_below_which_heat_is_carried_cm-1": {"50%": 67, "90%": 214}, "percent_of_heat_by_frequency_cm-1": {"0 to 50": 32, "50 to 100": 42, "100 to 150": 10, "150 to 200": 6, "200 to 250": 4, "250 to 300": 2, "300 to 350": 1, "over 350": 4}, "percent_of_heat_by_branch": {"1": 21, "2": 35, "3": 21, "4": 3, "5": 2, "6": 1, "7 to 60": 17}, "modes_that_carry_the_most_heat": [{"branch": 2, "at": "q = (0, 1/5, 0)", "equivalent_wavevectors": 2, "frequency_cm-1": 30, "speed_km_per_s": 4.1, "lifetime_ps": 59, "percent_of_heat": 5.0}, {"branch": 2, "at": "q = (0, 0, 1/7)", "equivalent_wavevectors": 2, "frequency_cm-1": 37, "speed_km_per_s": 4.0, "lifetime_ps": 38, "percent_of_heat": 4.0}, {"branch": 3, "at": "q = (1/5, 0, 0)", "equivalent_wavevectors": 2, "frequency_cm-1": 48, "speed_km_per_s": 6.8, "lifetime_ps": 16, "percent_of_heat": 3.5}, {"branch": 3, "at": "q = (0, 0, 1/7)", "equivalent_wavevectors": 2, "frequency_cm-1": 67, "speed_km_per_s": 7.1, "lifetime_ps": 9.5, "percent_of_heat": 3.2}, {"branch": 3, "at": "q = (0, 1/5, 1/7)", "equivalent_wavevectors": 4, "frequency_cm-1": 82, "speed_km_per_s": 6.5, "lifetime_ps": 6.6, "percent_of_heat": 2.9}, {"branch": 3, "at": "q = (0, 1/5, 0)", "equivalent_wavevectors": 2, "frequency_cm-1": 45, "speed_km_per_s": 6.0, "lifetime_ps": 14, "percent_of_heat": 2.5}, {"branch": 3, "at": "q = (1/5, 1/5, 0)", "equivalent_wavevectors": 4, "frequency_cm-1": 66, "speed_km_per_s": 6.3, "lifetime_ps": 5.9, "percent_of_heat": 2.1}, {"branch": 2, "at": "q = (0, 1/5, 1/7)", "equivalent_wavevectors": 4, "frequency_cm-1": 44, "speed_km_per_s": 3.7, "lifetime_ps": 14, "percent_of_heat": 2.0}], "heat_capacity_weighted_anharmonic_linewidth_percent_of_frequency": 3.6, "cubic_forces_at_classical_thermal_displacements_percent_of_harmonic": 22, "four_phonon_percent_of_heat_carrying_phonons_scattering": 8, "tunnelling_percent_of_conductivity": 16}, "structure": {"cell": {"a": 9.729, "b": 9.165, "c": 5.192, "beta": 100.08}, "sites": [["Mg", "4e", 0, 0.2272, 0.25], ["Mn", "4e", 0, 0.593, 0.25], ["Ge", "8f", 0.1977, 0.0935, 0.786], ["O", "8f", 0.1147, 0.2358, 0.6115], ["O", "8f", 0.1206, 0.4024, 0.1429], ["O", "8f", 0.1407, 0.0688, 0.0974]], "relaxed_in": "r²SCAN+U (U = 1.7 eV on Mn)", "starting_structure": "a calculated one from the Materials Project"}, "ground_state": {"method": "r²SCAN+U", "program": "dft", "energy_above_hull_meV_per_atom": 16, "magnetic_order": "antiferromagnetic"}, "notes_on_the_results": {"notes": ["The direction of the lowest principal value lies 20° from a.", "The conductivity would be 8% higher without four-phonon scattering, and unchanged in the relaxation-time approximation.", "Our own correction for the longest sound waves, which phono3py's mesh samples poorly, gives 15% of the conductivity.", "The grains' walls are taken to scatter every phonon. The conductivity in grains includes 0.67 W/(m K) of tunnelling, which was calculated again with the walls' scattering added to the modes' widths. The values by axis within one grain include tunnelling.", "Tunnelling isn't calculated again for the mean values without four-phonon scattering and with one isotope of each element, but is held at 0.66 W/(m K).", "By the fitted force constants, the lowest optical mode at Γ is 99 cm⁻¹, with 48% of its kinetic energy on Ge, 33% on Mn and 17% on O; and the lowest mode of the waves that double the cell, at q = (1/2, 1/2, 0), is 75 cm⁻¹, with 47% of its kinetic energy on Ge, 25% on Mn and 22% on O. A mode can be low because its atoms are heavy, so these shares needn't show which atom is held most loosely.", "A separate calculation of its harmonic spectrum, by frozen waves, found no imaginary mode at its own wavevectors.", "The remaining notes are on the crystal's structure and ground state.", "The crystal lies 16 meV per atom above another structure of this formula, one built by analogy with a form of CaMgGe₂O₆, in space group C2/c too but with its atoms arranged differently."]}, "run_times": {"this_property": ["Drawing of randomly displaced supercells: 3 s on 4 vCPUs (AMD EPYC).", "r²SCAN+U single point, 74 runs (spin-polarised): from 11 s (60 atoms, 2×2×2 k-mesh) to 72 s (100 atoms, 12 k-points) on 16 vCPUs, summing to 42 min.", "PBEsol+U single point (20 atoms, 48 k-points, spin-polarised): 22 s on 4 vCPUs (AMD EPYC).", "PBEsol+U single point (20 atoms, 196 k-points, spin-polarised): 21 s on 16 vCPUs (AMD EPYC).", "PBEsol+U relaxation (20 atoms, 48 k-points, spin-polarised, 5 steps): 15 s on 16 vCPUs (AMD EPYC).", "PBEsol+U single point with band energies, 2 runs (20 atoms, 196 k-points, spin-polarised): 19 s (bands at 15 k-points) and 36 s (bands at 97 k-points) on 16 vCPUs (AMD EPYC).", "PBEsol+U DFPT permittivity and Born charges with their ground state (20 atoms, 75 k-points, further k-points of its own for the field's response, spin-polarised): 87 s on 16 vCPUs (AMD EPYC).", "phono3py and FourPhonon, phonon Boltzmann transport with three-phonon scattering and randomly sampled four-phonon processes, after a fit of force constants to given forces (20 atoms, 350 three-phonon q-points): 6.5 min on 16 vCPUs (AMD EPYC).", "Together these used 14 vCPU-hours."]}}